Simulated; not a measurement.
{"step": "AlH(CH3)2* → Al(CH3)2* + H*", "face": "Al₃Ta(110)", "about": "Part of a network of reactions for the thermal atomic layer deposition of Al3Ta on itself. The slab was cut from the crystal at rev-vdW-DF2's lattice (a = 3.846, c = 8.550 Å), and is 8.1 Å thick, with its lowest 57% of atoms held and Al outermost. In rev-vdW-DF2 it had the lowest surface energy of 23 endings of 9 low-index faces that aren't polar, each in its smallest cell, at chemical potentials midway between those of the film's equilibria with its two neighbouring solids. In rev-vdW-DF2's tests of this slab with Cl, CO and an adatom, a finer k-mesh than the energies' moved an energy of adsorption by up to 0.01 eV (0.7%), a wider cell (where the site was the same) by 0.01 eV (0.6%), and more held layers by 0.04 eV (2.3%), where the percentages are of those energies' mean size.", "method": "Plane-wave PAW DFT in our DFT code. rev-vdW-DF2 made the structures and vibrations, from starts that learned potentials proposed, and r²SCAN+rVV10, optB88-vdW and RPBE are single points on those structures. optB88-vdW is close kin to rev-vdW-DF2, so their agreement shows little, and RPBE has no dispersion, so it binds large fragments too weakly. A star marks what is adsorbed. Each fragment is alone in its cell on a clean face, where a film that grows is crowded and rough. Energies are electronic, with no zero-point energy unless they say so. The slab is Al66Ta18, with its lowest 48 atoms held, in a cell of 1.40 nm² by 25 Å, with a dipole correction. Its k-mesh is 2×2 shifted for structures and 3×3 for energies, which are extrapolated from a Gaussian smearing of 0.2 eV. Each energy had a search for lower electronic states. rev-vdW-DF2's also tested for a magnet, and the other methods have spin only where it found one. Wavenumbers are with the slab held still, so by the reduced mass the stretch of a bond to one of its atoms is too low, by up to about half where that atom is much the lighter. Reactants and products are each at their lowest found, and apart, from runs that aren't among those timed here. For a metal complex that any cycle doses, a whole silane, H2, O2, O3 and N2O, that is only among the forms in which it lands from the gas. Free molecules and solids were relaxed in rev-vdW-DF2 too, in cells and meshes of their own, and each method has one cutoff for them and the slab. Atoms count as bonded within 1.22 times the sum of their covalent radii plus 0.1 Å, and hollows of different stacking aren't told apart.", "search": "The learned potential PET-MAD began 18 scans and 40 guesses with the bonds half made, and refined the lowest, which it also tried at 24 other places. Another learned potential climbed from 32 copies of the lowest tops. DFT tried 2 of the lowest paths, and a lower one may exist. Moves between sites and conformers are taken to be faster than the step. One calculator jumped between all these structures, which is the likely cause of any warning on its trajectory's energy.", "known_errors": ["Against 15 barriers of small molecules on Ru, Rh, Ir and NiAl, derived from measurements (three are those of functionals that match molecular beams, one of them RPBE), the mean absolute error was 0.41 eV (46% of the mean size) in rev-vdW-DF2, 0.50 (55%) in r²SCAN+rVV10, 0.35 (39%) in optB88-vdW and 0.16 (18%) in RPBE. On average rev-vdW-DF2 put the 7 from the gas 0.56 eV (77%) too low, the 5 splittings on the surface 0.29 eV (31%) too low and the 3 recombinations 0.28 eV (22%) too high. In rev-vdW-DF2, 29 differences between them of over 0.2 eV (0.87 on average) were 58% off, and 86% had the right sign. So rev-vdW-DF2 missed our pass mark (0.2 eV and 25%, with differences under 50% off and 85% right in sign). RPBE met it. Trends between faces are barely tested. No measured case had a halogen, a precursor or a large ligand, or was on Mo or a silicide.", "In all 26 whole reactions that were checked against tabulated enthalpies (of metal halides, carbonyls and RuO₄), all four methods put the way from the gaseous precursor to the film too far uphill, by a mean 1.6 to 1.9 eV a molecule (47% to 57% of the mean size). Their spread doesn't show this error, and how it's shared among the steps is unknown.", "A random 162 steps were searched again on PET-MAD alone, about three times as hard and from another seed. In rev-vdW-DF2 its top was over 0.1 eV lower (about 14% of a typical barrier) in 24, and that much higher in 11. Only 10 of the lower ones were converged saddles that lead to the products, and those were at most 0.5 eV lower.", "As a test of the program alone, VASP made r²SCAN+rVV10 single points on the same structures for 1099 steps of smaller fragments without spin. Its barriers differed from our DFT code's by a mean 0.004 eV (0.6% of their mean size), and by at most 0.03."], "outcome": "The top is a saddle that was converged on DFT's forces, with a negative curvature along its mode. DFT relaxations from its two sides gave the structures before and after it. Those could stop at 0.05 eV/Å, so either may be a shelf and no true minimum.", "top_above_the_reactants_eV": {"rev-vdW-DF2": 0.45, "r²SCAN+rVV10": 0.55, "optB88-vdW": 0.45, "RPBE": 0.45, "range": "0.10 eV, 21% of their mean size (0.10 eV without RPBE)"}, "top_above_the_free_molecule_eV": {"rev-vdW-DF2": -1.25, "r²SCAN+rVV10": -1.41, "optB88-vdW": -1.2, "RPBE": -0.56, "range": "0.85 eV, 77% of their mean size (0.21 eV without RPBE)", "signs": "agree"}, "reaction_energy_eV": {"rev-vdW-DF2": 0.65, "r²SCAN+rVV10": 0.77, "optB88-vdW": 0.65, "RPBE": 0.62, "range": "0.15 eV, 22% of their mean size (0.12 eV without RPBE)", "signs": "agree"}, "rates": {"about": "By transition-state theory, at kT/h over the highest in free energy of the top and the two sides, with no tunnelling, diffusion or count of equivalent paths. Where two fragments meet, a constant is per site, and is to be multiplied by both coverages. The adsorbate's atoms vibrate harmonically on a rigid slab, with imaginary modes and those under 50 cm⁻¹ raised to that, which understates the entropy of what is loosely bound.", "°C": [200, 300, 400], "forward": {"rev-vdW-DF2_zero_point_change_to_the_top_eV": -0.09, "rev-vdW-DF2_prefactor_over_the_top_at_300_°C_per_s": "2.0e+13", "log10_rate_constant_per_s": {"rev-vdW-DF2": [7.3, 8.5, 9.4], "r²SCAN+rVV10": [6.0, 7.5, 8.5], "optB88-vdW": [7.4, 8.6, 9.5], "RPBE": [7.6, 8.8, 9.6], "range": [1.6, 1.3, 1.1], "range_without_RPBE": [1.4, 1.1, 1.0]}}, "backward": "In every method its free energy only falls, so it's at the theory's ceiling of kT/h, about 1e13 per s.", "from_the_gas": {"about": "Of an ideal gas that is trapped at every collision, and then either leaves or takes this step, on 15 sites a nm².", "collisions_per_site_and_s_at_10_Pa": [11000.0, 9600.0, 8900.0], "log10_chance_per_collision": {"rev-vdW-DF2": [0.0, 0.0, 0.0], "r²SCAN+rVV10": [0.0, 0.0, 0.0], "optB88-vdW": [0.0, 0.0, 0.0], "RPBE": [-0.8, -1.3, -1.6], "range": [0.8, 1.3, 1.6], "range_without_RPBE": [0.0, 0.0, 0.0]}}}, "in_rev-vdW-DF2": {"apart": {"AlH(CH3)2*": "Al to 2 Al and 1 Ta; C to 1 Al; H to 1 Al", "Al(CH3)2*": "Al to 4 Al and 1 Ta", "H*": "H to 2 Al"}, "along_the_path": {"before": {"eV_against_the_top_on_the_structures_mesh": -0.29, "parting_Al1–H10_Å": 1.82, "bonded": "Al to 3 Al and 1 Ta; H to 1 Al"}, "top": {"eV_against_the_top_on_the_structures_mesh": 0.0, "parting_Al1–H10_Å": 2.29, "bonded": "Al to 4 Al and 1 Ta; H to 1 Al"}, "after": {"eV_against_the_top_on_the_structures_mesh": -0.01, "parting_Al1–H10_Å": 2.47, "bonded": "Al to 4 Al and 1 Ta; H to 2 Al"}}, "at_the_top": {"bonds_to_the_slab_Å": {"Al1–Ta(s)": [2.84], "Al1–Al(s)": [2.87, 2.89, 3.12, 3.14], "H10–Al(s)": [1.78]}, "own_bonds_Å": {"Al1–C2": 2.0, "Al1–C6": 2.0}, "bader_charge_e": -0.69, "bader_charges_e": {"Al1": 1.65, "C2": -0.71, "C6": -0.71}, "work_function_eV": {"clean": 4.01, "with_it": 4.19}, "d_band_centre_of_the_bonded_atoms_when_clean_eV": 0.47, "largest_move_of_a_slab_atom_Å": 0.12, "wavenumbers_cm-1": "127i 65 78 100 132 139 156 164 207 277 543 552 571 590 618 630 712 1158 1165 1179 1383 1391 1394 1399 2905 2906 2972 2973 2992 2994", "structure_Å": "Al1 0.00 0.00 1.58; C2 -1.61 -0.21 2.74; H3 -1.54 -1.19 3.25; H4 -2.59 -0.16 2.25; H5 -1.59 0.55 3.54; C6 1.62 0.06 2.74; H7 1.58 -0.83 3.39; H8 2.60 0.05 2.23; H9 1.59 0.93 3.41; H10 -0.15 2.28 1.39; Ta(s) 0.03 -0.16 -1.26; Al(s) 1.40 -2.31 -0.02; Al(s) -1.35 2.05 0.09; Al(s) -1.35 -2.31 -0.03; Al(s) 1.37 2.01 0.03"}}, "notes": ["In rev-vdW-DF2, r²SCAN+rVV10, optB88-vdW, RPBE the top lies below the reactants or the products, so the barrier is only the rise to the higher of those."], "run_times": ["a search for a fragment's poses with the learned potential PET-MAD (94 atoms): 1,021 s on 16 vCPUs (Intel Xeon).", "a search for a step's saddles with the learned potential PET-MAD (94 atoms): 479 s on 16 vCPUs (AMD EPYC).", "rev-vdW-DF2 search for a saddle and its ends in our DFT code, with the learned potential PET-MAD choosing the steps (94 atoms): 2,819 s on 16 vCPUs (Intel Xeon).", "rev-vdW-DF2 relaxation of a slab in our DFT code (84 atoms): 35 s on 16 vCPUs (AMD EPYC).", "rev-vdW-DF2 single point on a slab in our DFT code, with a search for lower electronic states, 3 runs (84 to 94 atoms): 18 to 1,259 s each on 16 vCPUs (AMD EPYC, Intel Xeon).", "r²SCAN+rVV10 single point on a slab in our DFT code, with a search for lower electronic states, 2 runs (84 to 94 atoms): 126 to 290 s each on 16 vCPUs (AMD EPYC, Intel Xeon).", "optB88-vdW single point on a slab in our DFT code, with a search for lower electronic states, 2 runs (84 to 94 atoms): 29 to 53 s each on 16 vCPUs (AMD EPYC).", "RPBE single point on a slab in our DFT code, with a search for lower electronic states, 2 runs (84 to 94 atoms): 28 to 48 s each on 16 vCPUs (AMD EPYC).", "searches for saddles and their ends with a learned potential, and not DFT (94 atoms): 26 s on one shared H100.", "rev-vdW-DF2 force constants of an adsorbate by finite differences in our DFT code, 2 runs (94 atoms): 556 to 1,134 s each on 16 vCPUs (Intel Xeon)."]}